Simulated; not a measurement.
{"material": "YSe on 6H-SiC(0001)", "family": "contacts to silicon carbide", "design": {"semiconductor": "6H-SiC", "face": "(0001)", "contact": "YSe"}, "name": "YSe on 6H-SiC(0001)", "semiconductor": "6H-SiC", "semiconductor_face": "(0001)", "contact": "YSe", "contact_structure": "relaxed from COD 1538958", "contact_space_group": "Fm-3m", "spin": "none, so any magnetic order is left out", "terminating_element": null, "segregated_element": null, "method": "Periodic cells of alternating semiconductor and contact, each with two interfaces and its own orientation of the contact, which takes the strain. The learned potential PET-MAD chose each cell's endings and arrangement. Our DFT code then relaxed all but the semiconductor's middle in r²SCAN (PAW, 480 eV). A barrier joins r²SCAN's Fermi level to the bulk's HSE06 band edges through the electrostatic potential in that middle, with spin–orbit coupling in the valence edge. It is the named face's, and the interface energy is the mean of that face's and the opposite one's. The interface energy is against the bulk semiconductor and the strained contact, whose strain energy is the learned potential's, at the chemical potentials given, which are in the middle of any range that is left free, and against the pure element for any added atoms. That with no reservoir has each cell at the potentials that favour it least, of those that the two crystals allow. A relaxation has settled once its forces are under 0.12 eV/Å and the next step promises under 0.03 eV, or once they are under 0.35 eV/Å and two steps have gained under 0.03 eV.", "check_against_measurements": {"summary": "This method failed its comparison with measurements on such contacts. Against 8 published barriers of cleanly laid or reacted contacts on bare 6H-SiC, it was 0.39 eV off (root mean square), and 0.18 eV too high on average. Seven more, on oxygen-covered 3C-SiC, were 0.71 eV too low. Over all 15, the difference between two contacts was 0.51 eV off, which is worse than the 0.41 eV of predicting none, and had the right sign in only 12 of 23 pairs that differ by 0.2 eV or more. Most compounds, and interface energies, are unchecked. The calculated gaps are 0.11 to 0.14 eV under the measured ones in Hara's thesis (Kyoto University). So these values are this method's, and aren't known to be a real contact's.", "properties": {}}, "notes": ["with one cell, the barrier is that of the arrangement found, and another search could give a different one", "on this polar face the barrier is rough, as the potential's slope in the semiconductor's middle is followed in a straight line to the face", "every interface is clean and at 0 K; the search lets the outer 3 to 4 Å of each crystal mix, which for a reactive metal can take up most or all of the contact, as that may be only 11 Å thick", "the search is short and can miss the lowest arrangement, and the barriers have no image lowering or band bending", "the k-mesh is shifted to leave out the zone's centre, so states at a band's very edge aren't sampled; a negative barrier means that the Fermi level lies in the band, and its size is rough", "VASP supplied the band edges' small steps from the k-mesh to the true extrema, and the spin–orbit shift", "the search could add or remove outer atoms, so the element that meets the contact needn't be the one that usually ends this face"], "electron_barrier_eV": 1.1, "hole_barrier_eV": 1.81, "hse06_band_gap_eV": 2.91, "interface_energy_J_per_m2": 1.71, "interface_energy_with_no_reservoir_J_per_m2": 1.99, "values_are": "means over the cells", "cells_without_a_result": 0, "barrier_standard_error_eV": 0.27, "barrier_standard_error_is": "from the 0.27 eV by which such a contact's cells usually scatter", "chemical_potentials_against_the_elements_eV": {"Si": -0.36, "C": -0.36, "Y": -2.03, "Se": -2.03}, "cells": [{"contact_face": "(111)", "contact_strains_percent": [-0.1, -0.1], "area_angstrom2": 57.4, "formula": "C63Se18Si63Y17", "electron_barrier_eV": 1.1, "hole_barrier_eV": 1.81, "interface_energy_J_per_m2": 1.71, "rough_electron_barrier_at_the_opposite_face_eV": 2.32, "k_mesh": [4, 4, 1], "largest_force_eV_per_angstrom": 0.118, "relaxation_settled": true, "thickest_mixed_layer_angstrom": 0.0, "contact_atoms": 35, "contact_atoms_over_3.6_angstrom_from_the_semiconductors": 28, "structure_from_the_learned_potential": {"lattice_angstrom": [[-1.538, 7.993, 0.0], [-6.153, -5.329, 0.0], [0.274, -0.067, 39.576]], "species": ["Se", "Se", "Se", "Se", "Y", "Y", "Y", "C", "C", "C", "C", "C", "C", "C", "Si", "Si", "Si", "Si", "Si", "Si", "Si", "C", "C", "C", "C", "C", "C", "C", "Si", "Si", "Si", "Si", "Si", "Si", "Si", "C", "C", "C", "C", "C", "C", "C", "Si", "Si", "Si", "Si", "Si", "Si", "Si", "C", "C", "C", "C", "C", "C", "C", "Si", "Si", "Si", "Si", "Si", "Si", "Si", "C", "C", "C", "C", "C", "C", "C", "Si", "Si", "Si", "Si", "Si", "Si", "Si", "C", "C", "C", "C", "C", "C", "C", "Si", "Si", "Si", "Si", "Si", "Si", "Si", "C", "C", "C", "C", "C", "C", "C", "Si", "Si", "Si", "Si", "Si", "Si", "Si", "C", "C", "C", "C", "C", "C", "C", "Si", "Si", "Si", "Si", "Si", "Si", "Si", "C", "C", "C", "C", "C", "C", "C", "Si", "Si", "Si", "Si", "Si", "Si", "Si", "Se", "Se", "Y", "Y", "Se", "Se", "Se", "Se", "Y", "Y", "Y", "Y", "Se", "Se", "Se", "Se", "Y", "Y", "Y", "Y", "Se", "Se", "Se", "Se", "Y", "Y", "Y", "Y"], "cartesian_positions_angstrom": [[-3.776, -0.475, -14.182], [-4.677, 3.529, -14.182], [-0.759, 2.306, -14.179], [-1.534, 6.228, -14.178], [-6.105, -4.901, -12.107], [-5.813, -0.252, -12.107], [-3.464, 5.167, -12.105], [-1.541, 6.217, -10.56], [-4.629, 0.839, -10.412], [-3.115, 3.587, -10.413], [-1.492, 0.902, -10.413], [-6.132, -1.75, -10.354], [-3.066, -1.809, -10.354], [-6.19, 3.558, -10.353], [-3.079, 1.776, -9.941], [-1.547, -0.859, -9.796], [-6.128, 1.768, -9.797], [-1.562, 4.419, -9.797], [-4.558, -0.913, -9.71], [-4.667, 4.401, -9.711], [-6.163, -3.49, -9.71], [-3.079, 1.776, -7.93], [-1.547, 4.454, -7.885], [-1.524, -0.89, -7.884], [-6.164, 1.762, -7.885], [-4.606, -0.892, -7.829], [-4.625, 4.433, -7.829], [-6.158, -3.542, -7.828], [-3.064, 0.018, -7.257], [-4.608, 2.642, -7.257], [-1.565, 2.667, -7.257], [-6.158, -0.005, -7.245], [-3.08, 5.332, -7.245], [-7.688, 2.663, -7.245], [-4.616, -2.665, -7.207], [-4.616, -2.665, -5.323], [-6.157, -0.002, -5.344], [-3.071, 0.004, -5.35], [-4.616, 2.656, -5.35], [0.0, -0.002, -5.344], [-1.547, 2.668, -5.35], [-3.078, 5.331, -5.344], [-6.16, -3.552, -4.724], [-1.541, 4.44, -4.725], [-4.612, -0.884, -4.724], [-6.154, 1.774, -4.725], [-1.538, -0.887, -4.725], [-3.078, 1.776, -4.725], [-4.614, 4.435, -4.724], [-6.153, -3.553, -2.831], [-1.538, 4.441, -2.831], [-4.615, -0.888, -2.831], [-6.153, 1.776, -2.831], [-1.538, -0.888, -2.831], [-3.077, 1.776, -2.831], [-4.615, 4.441, -2.831], [-1.538, 0.888, -2.204], [-3.077, 3.553, -2.204], [-6.153, -1.776, -2.204], [-1.538, 6.217, -2.204], [-3.077, -1.776, -2.204], [-4.615, 0.888, -2.204], [-6.153, 3.553, -2.204], [-1.538, 0.888, -0.317], [-3.077, 3.553, -0.317], [-6.153, -1.776, -0.317], [-1.538, 6.217, -0.317], [-3.077, -1.776, -0.317], [-4.615, 0.888, -0.317], [-6.153, 3.553, -0.317], [-4.615, -2.664, 0.314], [-6.153, 0.0, 0.314], [-3.077, 0.0, 0.314], [-4.615, 2.664, 0.314], [0.0, 0.0, 0.314], [-1.538, 2.664, 0.314], [-3.077, 5.329, 0.314], [-4.615, -2.664, 2.206], [-6.153, 0.0, 2.206], [-3.077, 0.0, 2.206], [-4.615, 2.664, 2.206], [0.0, 0.0, 2.206], [-1.538, 2.664, 2.206], [-3.077, 5.329, 2.206], [-1.538, 0.888, 2.831], [-3.077, 3.553, 2.831], [-6.153, -1.776, 2.831], [-1.538, 6.217, 2.831], [-3.077, -1.776, 2.831], [-4.615, 0.888, 2.831], [-6.153, 3.553, 2.831], [-1.543, 0.886, 4.723], [-3.074, 3.552, 4.726], [-6.153, -1.773, 4.726], [-1.535, 6.22, 4.726], [-3.079, -1.779, 4.73], [-4.614, 0.89, 4.727], [-6.152, 3.553, 4.724], [-6.158, -3.554, 5.334], [-1.538, 4.445, 5.347], [-4.617, -0.884, 5.346], [-6.15, 1.779, 5.351], [-1.537, -0.892, 5.343], [-3.078, 1.777, 5.349], [-4.611, 4.435, 5.347], [-6.163, -3.552, 7.219], [-1.533, -0.892, 7.235], [-1.543, 4.447, 7.244], [-4.607, 4.43, 7.246], [-3.08, 1.779, 7.252], [-6.147, 1.784, 7.254], [-4.618, -0.88, 7.266], [-4.62, -2.69, 7.814], [-3.045, 0.005, 7.847], [-7.693, 2.671, 7.862], [-6.183, 0.021, 7.868], [-1.539, 2.673, 7.868], [-3.075, 5.332, 7.886], [-4.614, 2.661, 7.906], [-4.624, -2.678, 9.716], [-6.148, -5.322, 9.726], [-1.546, 2.674, 9.746], [-3.075, 5.328, 9.781], [-3.039, -0.011, 9.79], [-6.181, 0.015, 9.826], [-4.606, 2.665, 9.839], [-4.614, -0.887, 9.994], [-6.174, -3.539, 10.397], [-4.624, 4.47, 10.392], [-3.044, 1.769, 10.403], [-1.47, -0.908, 10.484], [-6.184, 1.815, 10.509], [-1.574, 4.413, 10.508], [-4.942, 4.76, 12.635], [-2.844, 1.43, 12.673], [-6.188, -4.931, 12.857], [-2.393, 4.016, 13.507], [-1.318, 6.179, 15.318], [-0.518, 2.195, 15.38], [-4.308, 3.483, 15.65], [-3.544, -0.509, 15.568], [-6.676, 3.053, 17.03], [-3.585, 5.756, 17.109], [-5.848, -0.917, 16.971], [-2.788, 1.662, 17.101], [-4.376, -2.725, 18.745], [-1.226, -0.052, 18.802], [-5.14, 1.283, 18.759], [-1.989, 3.945, 18.761], [-1.265, 6.149, 20.473], [-4.323, 3.514, 20.45], [-0.489, 2.168, 20.486], [-3.574, -0.505, 20.448], [-6.628, 3.038, 22.096], [-3.566, 5.734, 22.108], [-5.885, -0.941, 22.11], [-2.806, 1.72, 22.063], [-2.077, 3.89, 23.71], [-5.039, 1.263, 23.715], [-1.278, 0.01, 23.708], [-4.337, -2.725, 23.734]]}, "structure_relaxed_in_r2scan": {"lattice_angstrom": [[-1.538, 7.993, 0.0], [-6.153, -5.329, 0.0], [0.291, -0.037, 39.612]], "species": ["Se", "Se", "Se", "Se", "Y", "Y", "Y", "C", "C", "C", "C", "C", "C", "C", "Si", "Si", "Si", "Si", "Si", "Si", "Si", "C", "C", "C", "C", "C", "C", "C", "Si", "Si", "Si", "Si", "Si", "Si", "Si", "C", "C", "C", "C", "C", "C", "C", "Si", "Si", "Si", "Si", "Si", "Si", "Si", "C", "C", "C", "C", "C", "C", "C", "Si", "Si", "Si", "Si", "Si", "Si", "Si", "C", "C", "C", "C", "C", "C", "C", "Si", "Si", "Si", "Si", "Si", "Si", "Si", "C", "C", "C", "C", "C", "C", "C", "Si", "Si", "Si", "Si", "Si", "Si", "Si", "C", "C", "C", "C", "C", "C", "C", "Si", "Si", "Si", "Si", "Si", "Si", "Si", "C", "C", "C", "C", "C", "C", "C", "Si", "Si", "Si", "Si", "Si", "Si", "Si", "C", "C", "C", "C", "C", "C", "C", "Si", "Si", "Si", "Si", "Si", "Si", "Si", "Se", "Se", "Y", "Y", "Se", "Se", "Se", "Se", "Y", "Y", "Y", "Y", "Se", "Se", "Se", "Se", "Y", "Y", "Y", "Y", "Se", "Se", "Se", "Se", "Y", "Y", "Y", "Y"], "cartesian_positions_angstrom": [[-3.812, -0.458, -14.224], [-4.647, 3.541, -14.214], [-0.77, 2.273, -14.217], [-1.54, 6.219, -14.247], [-6.121, -4.941, -12.042], [-5.838, -0.219, -12.043], [-3.422, 5.171, -12.04], [-1.538, 6.218, -10.593], [-4.622, 0.847, -10.404], [-3.11, 3.581, -10.405], [-1.498, 0.905, -10.405], [-6.131, -1.758, -10.36], [-3.073, -1.803, -10.358], [-6.18, 3.563, -10.359], [-3.077, 1.778, -9.912], [-1.558, -0.854, -9.779], [-6.115, 1.778, -9.779], [-1.557, 4.409, -9.779], [-4.557, -0.914, -9.701], [-4.667, 4.404, -9.701], [-6.16, -3.486, -9.701], [-3.076, 1.776, -7.929], [-1.541, 4.458, -7.88], [-1.523, -0.893, -7.881], [-6.165, 1.766, -7.88], [-4.606, -0.891, -7.831], [-4.623, 4.435, -7.831], [-6.155, -3.542, -7.831], [-3.065, 0.018, -7.254], [-4.604, 2.645, -7.254], [-1.56, 2.666, -7.254], [-6.154, -0.001, -7.239], [-3.078, 5.331, -7.24], [-7.689, 2.665, -7.239], [-4.615, -2.664, -7.206], [-4.615, -2.664, -5.323], [-6.154, -0.001, -5.342], [-3.069, 0.003, -5.349], [-4.616, 2.657, -5.35], [0.002, -0.0, -5.342], [-1.545, 2.669, -5.35], [-3.077, 5.33, -5.342], [-6.158, -3.551, -4.723], [-1.54, 4.442, -4.724], [-4.611, -0.885, -4.723], [-6.153, 1.775, -4.724], [-1.537, -0.888, -4.724], [-3.077, 1.776, -4.725], [-4.614, 4.436, -4.723], [-6.153, -3.553, -2.831], [-1.538, 4.441, -2.831], [-4.615, -0.888, -2.831], [-6.153, 1.776, -2.831], [-1.538, -0.888, -2.831], [-3.077, 1.776, -2.831], [-4.615, 4.441, -2.831], [-1.538, 0.888, -2.204], [-3.077, 3.553, -2.204], [-6.153, -1.776, -2.204], [-1.538, 6.217, -2.204], [-3.077, -1.776, -2.204], [-4.615, 0.888, -2.204], [-6.153, 3.553, -2.204], [-1.538, 0.888, -0.317], [-3.077, 3.553, -0.317], [-6.153, -1.776, -0.317], [-1.538, 6.217, -0.317], [-3.077, -1.776, -0.317], [-4.615, 0.888, -0.317], [-6.153, 3.553, -0.317], [-4.615, -2.664, 0.314], [-6.153, 0.0, 0.314], [-3.077, 0.0, 0.314], [-4.615, 2.664, 0.314], [0.0, 0.0, 0.314], [-1.538, 2.664, 0.314], [-3.077, 5.329, 0.314], [-4.615, -2.664, 2.206], [-6.153, 0.0, 2.206], [-3.077, 0.0, 2.206], [-4.615, 2.664, 2.206], [0.0, 0.0, 2.206], [-1.538, 2.664, 2.206], [-3.077, 5.329, 2.206], [-1.538, 0.888, 2.831], [-3.077, 3.553, 2.831], [-6.153, -1.776, 2.831], [-1.538, 6.217, 2.831], [-3.077, -1.776, 2.831], [-4.615, 0.888, 2.831], [-6.153, 3.553, 2.831], [-1.542, 0.888, 4.723], [-3.074, 3.554, 4.727], [-6.155, -1.774, 4.726], [-1.536, 6.221, 4.726], [-3.076, -1.776, 4.73], [-4.616, 0.892, 4.727], [-6.154, 3.552, 4.726], [-6.158, -3.554, 5.337], [-1.537, 4.448, 5.349], [-4.617, -0.883, 5.34], [-6.154, 1.78, 5.355], [-1.535, -0.887, 5.345], [-3.078, 1.778, 5.348], [-4.613, 4.436, 5.347], [-6.164, -3.553, 7.224], [-1.528, -0.89, 7.24], [-1.541, 4.452, 7.244], [-4.613, 4.43, 7.242], [-3.079, 1.778, 7.247], [-6.155, 1.782, 7.263], [-4.618, -0.879, 7.246], [-4.623, -2.681, 7.811], [-3.048, 0.002, 7.847], [-7.694, 2.674, 7.892], [-6.177, 0.014, 7.883], [-1.54, 2.678, 7.871], [-3.078, 5.332, 7.891], [-4.616, 2.658, 7.903], [-4.624, -2.663, 9.71], [-6.144, -5.316, 9.785], [-1.552, 2.681, 9.741], [-3.085, 5.331, 9.779], [-3.049, -0.009, 9.785], [-6.174, 0.009, 9.839], [-4.608, 2.663, 9.828], [-4.616, -0.88, 10.012], [-6.179, -3.506, 10.39], [-4.626, 4.465, 10.358], [-3.044, 1.778, 10.372], [-1.494, -0.918, 10.497], [-6.164, 1.794, 10.545], [-1.58, 4.423, 10.574], [-5.004, 4.682, 12.612], [-2.784, 1.433, 12.649], [-6.152, -4.996, 12.751], [-2.397, 4.058, 13.431], [-1.317, 6.168, 15.31], [-0.505, 2.161, 15.381], [-4.313, 3.466, 15.629], [-3.555, -0.538, 15.552], [-6.66, 3.04, 17.042], [-3.58, 5.739, 17.064], [-5.853, -0.932, 16.948], [-2.793, 1.653, 17.053], [-4.369, -2.734, 18.75], [-1.234, -0.066, 18.76], [-5.128, 1.259, 18.736], [-2.002, 3.925, 18.737], [-1.258, 6.163, 20.436], [-4.32, 3.484, 20.46], [-0.502, 2.158, 20.481], [-3.557, -0.487, 20.423], [-6.63, 3.06, 22.107], [-3.56, 5.738, 22.105], [-5.864, -0.923, 22.113], [-2.799, 1.724, 22.084], [-2.055, 3.9, 23.738], [-5.046, 1.298, 23.755], [-1.272, 0.012, 23.748], [-4.328, -2.714, 23.802]]}}], "notes_on_the_results": {"notes": ["the search could add or remove atoms at the chemical potentials given, as if from a reservoir, and the interface energy includes what that gained; had the two crystals been their only source, with pure elements left over, the same cells would give 1.99 J/m², or less if those elements reacted in turn"]}, "run_times": ["structure search with the learned potential PET-MAD (161 atoms): 946 s on 16 vCPUs (AMD EPYC).", "r²SCAN relaxation in our DFT code (161 atoms): 114 s on 16 vCPUs (Intel Xeon).", "r²SCAN single point in our DFT code (161 atoms): 599 s on 16 vCPUs (Intel Xeon)."]}